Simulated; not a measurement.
{"formula": "RhPb", "space_group": "P6/mmm", "property": "relaxed structure and ground state", "method": {"name": "LDA", "program": "dft", "in_general": "The crystal is relaxed with density functional theory in a plane-wave PAW code, using LDA, the local density approximation, with spin. DFT starts from a learned potential's guess (PET-MAD or PET-OMat) where that lies near the starting structure, and from the starting structure too where the guess goes far. A few collinear magnetic orders are tried wherever a moment survives, and the relaxation keeps the starting symmetry unless such an order lowers it. All this is at 0 K, for perfectly ordered crystals, without zero-point energy, spin–orbit coupling, a Hubbard U or long-range dispersion forces.", "caveats": ["Its PAW files were made for PBE, and in tests two programs' LDA formation energies typically differed by 0.01 eV per atom, and by 0.02 in oxides."]}, "structure": {"cell": {"a": 5.619, "c": 4.4}, "sites": [["Rh", "3f", 0.5, 0, 0], ["Pb", "1a", 0, 0, 0], ["Pb", "2d", "1/3", "2/3", 0.5]], "relaxed_in": "LDA", "starting_structure": "a measured one from the Crystallography Open Database", "before_relaxation": {"space_group": "P6/mmm", "cell": {"a": 5.678, "c": 4.428}, "sites": [["Rh", "3f", 0.5, 0, 0], ["Pb", "1a", 0, 0, 0], ["Pb", "2d", "1/3", "2/3", 0.5]]}}, "values": {"volume_Å3_per_atom": 20.05, "density_g_per_cm3": 12.84, "formation_energy_eV_per_atom": -0.079, "band_gap_eV": 0.0, "magnetic_order": "none"}, "measured": ["Measured at an unlisted temperature: a = 5.678 Å and c = 4.428 Å (Zeitschrift für Metallkunde 63, 751, 1972; COD 1537877). The relaxed volume is 2.7% smaller."], "notes_on_the_results": {"notes": ["Relaxed RhPb: space group P6/mmm, 6 atoms in the primitive cell, 20.05 Å³ per atom, 12.84 g/cm³", "Neighbours: Rh has 6 Pb (4 at 2.73 and 2 at 2.81 Å) and 4 Rh at 2.81 Å. Pb1 has 6 Rh at 2.81 Å. Pb2 has 6 Rh at 2.73 Å and 3 Pb at 3.24 Å.", "Formation energy: −0.079 eV per atom, from fcc Rh (space group Fm-3m) and fcc Pb (space group Fm-3m).", "Magnetism: no moments. No lower state came from starting with parallel spins.", "Band gap (LDA): none, so it is a metal. The density of states at the Fermi level, averaged over about 0.1 eV, is 0.33 per eV per atom."]}, "run_times": {"this_calculation": ["LDA single point, 5 runs (6 atoms): from 5 s (96 k-points, spin-polarised) to 7 s (891 k-points) on 4 vCPUs (AMD EPYC), summing to 30 s.", "LDA relaxation, 2 runs (6 atoms, 4 steps): 10 s (891 k-points) and 12 s (441 k-points) on 4 vCPUs (AMD EPYC).", "LDA single point with band energies (6 atoms, 441 k-points, bands at 166 k-points): 8 s on 4 vCPUs (AMD EPYC).", "Together these used 4.0 vCPU-minutes."]}}